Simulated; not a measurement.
{"formula": "C7H6MnN4O2", "space_group": "P2_1/c", "property": "magnetic ordering temperature, exchange couplings and magnons", "method": {"name": "r²SCAN+rVV10 fit to collinear orders' energies, with a classical Monte Carlo", "program": "The DFT code and UppASD 6.0.2", "known_error": "On insulators in our tests, it came within a quarter of the measured ordering temperature for 8 of 17, and was mostly too high."}, "notes": ["These values belong to the calculated collinear order, which may well not be the real one, and another order would have others.", "The couplings are from the energies of collinear orders, with the relaxed crystal held. 12 runs were made, in cells of up to 160 atoms. The k-meshes have 12 to 16 points.", "The Curie–Weiss temperature is much rougher than an ordering temperature, and can have the wrong sign where couplings compete.", "A coupling's neighbours are the number of such pairs that an atom of its first site has, on average.", "With the same couplings, quantum spins S would have mean-field and Curie–Weiss temperatures (S + 1)/S times as large as these classical ones.", "For Cr, Mn, Fe and Ni, r²SCAN's couplings are about 1.2 to 2.2 times too strong (judging by Alaei et al., arXiv:2504.15764). Classical spins order too low, which partly hides that in the temperature.", "The remaining notes are on the crystal's structure and ground state.", "r²SCAN makes azides too stable beside N₂. So an azide can seem stable though the real one would release energy by giving off N₂.", "Without a U, the gap in r²SCAN+rVV10 of a compound with moments on an open d shell can be several times too narrow.", "r²SCAN+rVV10 can choose the wrong magnetic order, or give one to a crystal that really has none."], "caution": "Some of these results are doubtful; see the notes after them.", "structure": {"cell": {"a": 9.204, "b": 10.963, "c": 7.8, "beta": 105.05}, "sites": [["Mn", "4e", 0.0175, 0.1276, 0.3774], ["C", "4e", 0.2261, 0.1999, 0.1414], ["C", "4e", 0.3265, 0.5935, 0.3536], ["C", "4e", 0.3805, 0.1623, 0.1416], ["C", "4e", 0.3868, 0.7011, 0.4388], ["C", "4e", 0.4121, 0.5215, 0.2689], ["C", "4e", 0.442, 0.0543, 0.2257], ["C", "4e", 0.4686, 0.2354, 0.0619], ["O", "4e", 0.1437, 0.124, 0.1945], ["O", "4e", 0.1831, 0.193, 0.5892], ["N", "4e", 0.0832, 0.6901, 0.6731], ["N", "4e", 0.0939, 0.6302, 0.7996], ["N", "4e", 0.1035, 0.5691, 0.927], ["N", "4e", 0.1779, 0.5573, 0.3488], ["H", "4e", 0.1459, 0.5862, 0.458], ["H", "4e", 0.1688, 0.0352, 0.8412], ["H", "4e", 0.3226, 0.7563, 0.5087], ["H", "4e", 0.3742, -0.003, 0.2881], ["H", "4e", 0.3631, 0.0613, 0.7027], ["H", "4e", 0.4215, 0.181, 0.4972]], "relaxed_in": "r²SCAN+rVV10", "starting_structure": "a measured one from the Crystallography Open Database"}, "values": {"neel_temperature_K": 69, "mean_field_temperature_K": 170, "curie_weiss_temperature_K": -170, "model_keeps_the_order": true, "magnon_bandwidth_meV": 18, "fastest_magnon_speed_km_per_s": 9.0, "mean_spins_with_what_they_induce_μB": {"Mn": 5.0}, "chief_couplings": [{"pair": "Mn–Mn", "distance_Å": 4.73, "neighbours": 2, "spins": "opposed", "J_meV": -13.5}, {"pair": "Mn–Mn", "distance_Å": 5.81, "neighbours": 2, "spins": "opposed", "J_meV": -8.4}]}, "ground_state": {"method": "r²SCAN+rVV10", "program": "dft", "energy_above_hull_meV_per_atom": 226, "magnetic_order": "antiferromagnetic"}, "notes_on_the_results": {"notes": ["They are fitted to E = −Σ J e·e over pairs of unit vectors, so a positive J favours parallel spins. There are 5 couplings, out to 9.0 Å, which take in those of longer bonds. Of the couplings, 3 are too small to tell from none, and taken as none. The fit misses the energies by 0.67 meV per spin, where those energies span 45 meV per spin. So large a misfit could hide weak couplings that matter, so the results are rough.", "All of one atom's couplings add up to: Mn +43.9 meV. In such a sum each counts as positive where it favours this order. In the model, parallel spins lie 44 meV per spin above this order, with the structure held.", "In the model this order is stable against every small turn, so no spiral, canting or other order lies lower.", "In one direction its order has next to no stiffness, since its layers or chains are hardly coupled or since couplings cancel, and a lone layer or chain of such spins never quite orders. So the Monte Carlo's figure is only an estimate: the temperature at which the order spreads across the finite sample that was simulated, or across one of its layers. Whether and where the real crystal orders would depend on its anisotropy and on quantum fluctuations, which are left out.", "The magnons are from linear spin-wave theory without anisotropy. The long waves' speed in the slowest direction couldn't be settled.", "The remaining notes are on the crystal's structure and ground state.", "Its volume ends 6% smaller than in the measured structure from which it began."]}, "run_times": {"this_property": ["r²SCAN+rVV10 single point, 12 runs (spin-polarised): from 16 s (80 atoms, 16 k-points) to 56 s (160 atoms, 12 k-points) on 16 vCPUs (AMD EPYC), summing to 6.7 min.", "UppASD, classical Heisenberg Monte Carlo temperature scan with the model's ground state and spin waves (4 spins and 8 couplings per cell, supercells of some thousands of spins): 35 s on 16 vCPUs (Intel Xeon).", "Together these used 1.9 vCPU-hours."]}}